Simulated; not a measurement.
{"formula": "Tl3LaPr2Te6", "space_group": "C2/m", "property": "relaxed structure and formation energy", "method": {"name": "r²SCAN+rVV10", "program": "our DFT code"}, "notes": ["A learned potential took the relaxation's first steps, and DFT finished it. No distortion of lower symmetry was looked for, except any that an order of spins or orbitals brings, so the crystal may be unstable against one.", "The values with spin–orbit coupling rest on a further run, with no atom moved. All the others leave it out. In our tests on six compounds, our DFT code and VASP differed by 0.01 eV per atom on average in the coupling's effect on the formation energy.", "The hull is built from a list of measured and predicted phases of these elements, in the same method. Most of those were relaxed by a learned potential and then loosely by DFT, which in a few left the potential's cell as it was.", "A label such as Tl1 counts that element's sites, in the structure's order.", "Our list of phases has no other structure of this formula, so none was compared.", "Pr is calculated as trivalent, with its 4f electrons held in the core, so their moment and levels are left out. Its PAW file is pslibrary's, regenerated with an added f projector that was set by agreement with VASP.", "Holding 4f in the core leaves false steps in formation energy from one lanthanide to the next. The energy above the hull mostly cancels these steps. A frozen 4f shell overstates the lanthanides' contraction. In our r²SCAN tests against measured cells, insulators' volumes were typically 2% too large with Pr or Nd and 1 to 2% too small with Dy to Tm, against 0.5% too large with Y, La or Lu.", "Without spin–orbit coupling, a narrow gap in r²SCAN+rVV10 of a compound of Sb, Te, Hg or Tl can be too wide as well as too narrow.", "Its values with spin–orbit coupling are our DFT code's without it, plus the changes that VASP finds in r²SCAN, since our DFT code can't add it with our PAW files that hold 4f electrons in the core."], "values": {"formation_energy_eV_per_atom": -1.276, "energy_above_hull_meV_per_atom": 0, "band_gap_eV": 0.89, "gap_is_direct": false, "least_direct_gap_eV": 1.59, "density_g_per_cm3": 6.79, "volume_Å3_per_atom": 36.68, "magnetic_order_without_4f_moments": "none", "formation_energy_with_spin_orbit_eV_per_atom": -1.239, "band_gap_with_spin_orbit_eV": 0.79, "least_direct_gap_with_spin_orbit_eV": 1.44, "dimensions_of_bonding": 3, "is_polar": false, "nearest_neighbours_Å": {"Pr–Te": 3.2, "La–Te": 3.22, "Tl–Te": 3.44}, "neighbours": {"Tl1": "6 Te (2 at 3.44 and 4 at 3.46 Å) [TlTe₆ octahedron, angles 83 to 97°]", "Tl2": "6 Te (2 at 3.44 and 4 at 3.46 Å) [TlTe₆ octahedron, angles 83 to 97°]", "La": "6 Te (2 at 3.22 and 4 at 3.23 Å) [LaTe₆ octahedron]", "Pr": "6 Te at 3.20 Å [PrTe₆ octahedron]", "Te1": "2 Pr at 3.20 Å, 1 La at 3.22 Å and 3 Tl (1 at 3.44 and 2 at 3.46 Å)", "Te2": "2 Pr at 3.20 Å, 1 La at 3.23 Å and 3 Tl (1 at 3.44 and 2 at 3.46 Å)"}, "lowest_mixture_of_other_formulas": [{"formula": "TlPrTe2", "space_group": "R-3m", "share_of_atoms": 0.667, "formation_energy_eV_per_atom": -1.254, "structure_is_from": "the Materials Project"}, {"formula": "TlLaTe2", "space_group": "R-3m", "share_of_atoms": 0.333, "formation_energy_eV_per_atom": -1.321, "structure_is_by_analogy": true}], "energy_above_that_mixture_meV_per_atom": 0}, "structure": {"cell": {"a": 7.94, "b": 13.754, "c": 8.484, "beta": 108.17}, "sites": [["Tl", "2a", 0, 0, 0], ["Tl", "4g", 0, 0.3337, 0], ["La", "2d", 0, 0.5, 0.5], ["Pr", "4h", 0, 0.1667, 0.5], ["Te", "4i", 0.2394, 0, 0.725], ["Te", "8j", 0.243, 0.3322, 0.7256]], "relaxed_in": "r²SCAN+rVV10", "before_relaxation": {"source": "a calculated one from the Alexandria database", "space_group": "C2/m", "cell": {"a": 8.009, "b": 13.867, "c": 8.589, "beta": 108.1}, "sites": [["Tl", "2a", 0, 0, 0], ["Tl", "4g", 0, 0.3332, 0], ["La", "2d", 0, 0.5, 0.5], ["Pr", "4h", 0, 0.1666, 0.5], ["Te", "4i", 0.2387, 0, 0.7217], ["Te", "8j", 0.2417, 0.3323, 0.7221]]}}, "notes_on_the_results": {"notes": ["Through its 6 Te, each Tl shares edges with 6 Tl, 2 La and 4 Pr, and corners with 2 La and 4 Pr. Through its 6 Te, La shares edges with 6 Tl and 6 Pr, and corners with 6 Tl. Through its 6 Te, Pr shares edges with 6 Tl, 3 La and 3 Pr, and corners with 6 Tl.", "The formation energy is relative to hcp Tl, double hcp La, double hcp Pr and trigonal Te.", "No moments survive from a start with parallel spins.", "The band gap is indirect, from the zone-boundary point k = (0, 0, 0.5) to the zone-boundary point k = (0.5, 0.5, −0.5). The least direct gap lies at the zone-boundary point k = (0, 0, 0.5). Here k is in the reciprocal axes of the conventional cell.", "In VASP's r²SCAN, the gap with spin–orbit coupling is 0.84 eV, against 0.93 eV without it."], "on_the_method": {"known_error": "On compounds with a large volume per atom in our tests, it missed measured formation enthalpies by 0.06 eV per atom and volumes by 1.7% on average. Its competing phases and elements may have used any of our builds. Put on one zero, their energies agreed within 0.13 meV per atom in nine of ten, but about one magnetic run in fifty ended in another state."}}, "run_times": {"relaxation_and_ground_state": ["The learned potential PET-OMat, first guess at the structure, which DFT may not use (12 atoms): 10 s on 4 vCPUs (AMD EPYC).", "Our DFT code, r²SCAN+rVV10 single point (12 atoms, 3×3×3 k-mesh, spin-polarised): 33 s on 4 vCPUs (Intel Xeon).", "Our DFT code, r²SCAN+rVV10 relaxation, 2 runs (12 atoms): 16 s (100 k-points, 2 steps) and 18 s (3×3×3 k-mesh, 6 steps) on 16 vCPUs (Intel Xeon).", "Our DFT code, r²SCAN+rVV10 single point with band energies, 2 runs (12 atoms, 4×4×4 k-mesh): 22 s (bands at 72 k-points) and 26 s (bands at 119 k-points) on 16 vCPUs (Intel Xeon)."]}}